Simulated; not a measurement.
{"formula": "Pb2PaVO6", "space_group": "P2_1/c", "property": "effective masses", "method": {"name": "r²SCAN without spin–orbit coupling or phonons, as the bare bands' conductivity masses, averaged over each edge's carriers at 300 K", "program": "The DFT code and BoltzTraP2 26.3.1"}, "notes": ["A carrier's mass is the harmonic mean over directions.", "The distance to the next band is the least at one k-point, among the states within 0.1 eV of the edge.", "The moments are held in their order, which a real crystal may have lost at 300 K. Another order, even of nearly the same energy, can halve or double a heavy mass.", "In reality an actinide's 5f bands are much changed by spin–orbit coupling and by correlation, which are left out, so the figures for any edge that is made of them are only a rough guide.", "Coordinates of k are in the reciprocal axes of the conventional cell.", "The remaining notes are on the crystal's structure and ground state.", "Few compounds of Pa have been made, so a missing competing phase is likelier than usual.", "r²SCAN can choose the wrong magnetic order, or give one to a crystal that really has none."], "caution": "Some of these results are doubtful; see the notes after them.", "structure": {"cell": {"a": 5.809, "b": 5.769, "c": 10.167, "beta": 123.1}, "sites": [["Pb", "4e", 0.2854, 0.0397, 0.7591], ["Pa", "2a", 0, 0, 0], ["V", "2d", 0.5, 0, 0.5], ["O", "4e", 0.204, 0.1994, 0.4838], ["O", "4e", 0.2978, 0.7127, 0.4892], ["O", "4e", 0.3117, 0.0208, 0.2563]], "relaxed_in": "r²SCAN", "starting_structure": "a calculated one from the Alexandria database"}, "values": {"electron_mass_mₑ": 3.6, "electron_masses_by_direction_mₑ": {"along b": 1.6, "at 7° from a": 7.0, "at 7° from the normal to the ab plane": 14}, "electron_density_of_states_mass_mₑ": 4.4, "effective_density_of_conduction_states_at_300_K_per_cm3": 2.3e+20, "conduction_bottom_at": "zone-boundary point k = (0, 0, 0.5)", "distance_to_the_next_conduction_band_of_its_spin_eV": 0.33, "hole_mass_mₑ": 15, "hole_masses_by_direction_mₑ": {"along b": 11, "at 2° from a": 13, "at 2° from the normal to the ab plane": 37}, "hole_density_of_states_mass_mₑ": 14, "effective_density_of_valence_states_at_300_K_per_cm3": 1.4e+21, "valence_top_at": "zone-boundary point k = (0.5, 0.5, 0)", "distance_to_the_next_valence_band_of_its_spin_eV": 0.0}, "ground_state": {"method": "r²SCAN", "program": "dft", "energy_above_hull_meV_per_atom": 111, "magnetic_order": "antiferromagnetic", "kind_of_order_is_decided_in_this_method": false}, "notes_on_the_results": {"notes": ["HSE06 puts the conduction bottom at zone-boundary point k = (0.5, 0.5, −0.5), so the electrons' masses may differ from these.", "The gap of these bands, 0.76 eV, is well under HSE06's, 2.48, but HSE06 can overstate the gaps of such compounds, so either may be the nearer.", "The remaining notes are on the crystal's structure and ground state.", "Started from a learned potential's guess instead, DFT relaxes the crystal into another form, with space group C2/m and 14.18 Å³ per atom, which is 3 meV per atom lower.", "Without a U, the gap in r²SCAN of a compound with moments on an open d shell can be several times too narrow."], "on_the_method": {"known_error": "We have no test on magnets or on bands as narrow as its electrons' and holes', whose masses depend strongly on the functional, and whose real carriers often hop as small polarons."}}, "run_times": {"this_property": ["r²SCAN single point with band energies, 5 runs (20 atoms, 150 k-points, spin-polarised): from 50 s (bands at 101 k-points) to 2.5 min (bands at 265 k-points) on 16 vCPUs (Intel Xeon), summing to 9.3 min.", "BoltzTraP2, band interpolation and Boltzmann transport (20 atoms, 12 bands, 622 irreducible k-points): 8 s on 4 vCPUs (Intel Xeon).", "Together these used 2.5 vCPU-hours."]}}